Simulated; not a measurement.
{"formula": "Sr2RhPd3In4", "space_group": "P-4m2", "property": "optical response and colour of a metal", "method": {"name": "r²SCAN", "program": "dft", "known_error": "In our tests on 21 metals, its reflectance near 633 nm missed the measured one by 4 percentage points in the median, but by 19 to 28 in copper, TiN and AuAl₂, and in an earlier test by 38 in VN."}, "notes": ["The spectrum is that of independent particles, without local fields or spin–orbit coupling. The free electrons' damping isn't calculated, but taken as 0.1 eV. The transitions between bands are smeared by 0.1 eV, and their lifetimes, which would smooth peaks and dips, are left out.", "A reflectance is a flat surface's at normal incidence, and the colour is that of its mirror reflection in daylight. They and ε are means over polarisations. The film is free-standing and has that mean ε, and the sunlight is AM1.5G. The sphere is far smaller than the wavelength, and a value for a range is a mean over photon energy.", "The lowest plasmon is taken as the first energy at which ε₁ rises through zero with an ε₂ under 2, or under 5 if that zero is sharp. The strongest peak of energy loss can lie far higher. Over 8 eV ε₁ often grazes zero, so the plasmon can be many eV wide, and another zero could have counted. Its energy hasn't been tested against measurement."], "values": {"unscreened_plasma_energy_of_free_electrons_eV": 4.2, "least_unscreened_plasma_energy_over_polarisations_eV": 3.69, "polarisation_of_plasmon_and_onset": "across c", "lowest_plasmon_eV": 10.62, "interband_onset_eV": null, "reflectance_percent": {"450 nm": 54, "550 nm": 65, "633 nm": 70, "650 nm": 71}, "permittivity_at_633_nm": {"ε1": -11, "ε2": 11}, "interband_ε2": {"0.5 eV": 110, "0.75 eV": 57, "1 eV": 34, "1.25 eV": 26, "1.5 eV": 18, "2 eV": 10, "3 eV": 5.9, "5 eV": 4.5}, "plasmonic_quality_−ε1/ε2_at_633_nm": 1.1, "colour_CIELAB": {"L*": 84, "a*": 0, "b*": 10, "C*": 10}, "sunlight_absorbed_by_an_opaque_piece_percent": 30, "daylight_through_a_10_nm_film_percent": 40, "width_of_hyperbolic_range_eV": 0.0, "absorption_of_a_small_sphere_in_water_um2_per_um3": {"400 to 700 nm": 32, "700 to 1350 nm": 4.3}, "mean_interband_ε2_from_800_to_2500_nm": 44}, "structure": {"cell": {"a": 4.595, "c": 10.943}, "sites": [["Sr", "2g", 0, 0.5, 0.2382], ["Rh", "1a", 0, 0, 0], ["Pd", "1b", 0.5, 0.5, 0], ["Pd", "2g", 0, 0.5, 0.6341], ["In", "1c", 0.5, 0.5, 0.5], ["In", "1d", 0, 0, 0.5], ["In", "2g", 0, 0.5, 0.8776]], "relaxed_in": "r²SCAN", "starting_structure": "a calculated one from the Alexandria database"}, "ground_state": {"method": "r²SCAN", "program": "dft", "energy_above_hull_meV_per_atom": 31, "magnetic_order": "none"}, "notes_on_the_results": {"notes": ["The free electrons' plasma energy is 4.20 eV (4.4 across c and 3.7 along c). The plasmon is given for light polarised across c, where the crystal conducts best. That polarisation's ε₁ first rises through zero at 5.30 eV, but with an ε₂ of 3.1 that is too damped to count as a plasmon. With such a loss a zero counts only if its width is under a fifth of its energy, and this one's width is 2.49 eV. The lowest zero that is sharp, or has little loss, is the plasmon at 10.62 eV.", "For light polarised across c, the ε₂ of the transitions between bands is already over 1 at 0.3 eV, the lowest energy that is looked at, so no onset is given. A clear window, in which it stays under 1 just above the plasmon, is looked for only where the plasmon lies under 5 eV.", "At 633 nm, depending on the polarisation, it reflects 71% across c and 67% along c, a contrast of 5 points by the unrounded values.", "The absorption of a small sphere of it in water has no strong, clear peak between 0.5 and 5 eV, but rises to 84 μm² per μm³ by 5 eV. The sphere's plasmon needs ε₁ near −3.5 and a small ε₂.", "From 5.31 eV to 6.49 eV, ε₁ is negative for one polarisation and positive for another, and that is the widest of several such stretches. But to count as hyperbolic it has to be larger in size than ε₂ in both, and no such range is 0.05 eV wide. Within that stretch it comes nearest at 5.88 eV, where ε is 0.96 + 3.5i across c and −1.1 + 3.3i along c."]}, "run_times": {"this_property": ["r²SCAN single point with independent-particle optics (10 atoms, 256 k-points, 128-point k-mesh for the optics, 170 bands, k·p interpolation between the k-points): 2.4 min on 4 vCPUs (AMD EPYC)."]}}